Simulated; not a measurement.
{"formula": "Rb6NpO6", "space_group": "R-3", "property": "relaxed structure and formation energy", "method": {"name": "r²SCAN+U (U = 1 eV on Np)", "program": "dft", "known_error": "On 18 oxides and halides of Np and Pu in our tests, each left out of the fit of its elements' energies, it missed measured formation enthalpies by 0.04 eV per atom on average, but, partly against estimated enthalpies, it put some halides 0.05 to 0.27 too low."}, "notes": ["A learned potential took the relaxation's first steps, and DFT finished it. No distortion of lower symmetry was looked for, except any that an order of spins or orbitals brings, so the crystal may be unstable against one.", "The values with spin–orbit coupling rest on a further run, with no atom moved and the spins started along c. All the others leave it out.", "The hull is built from a list of measured and predicted phases of these elements, in the same method. Most of those were relaxed by a learned potential and then loosely by DFT, which in a few left the potential's cell as it was.", "The energies of the metals with a U, and of O₂, F₂ and Cl₂, each have a shift that is fitted to measured formation enthalpies.", "The formation energy is relative to bcc Rb, Np's fitted energy and O₂'s fitted energy.", "Our list of phases has no other structure of this formula, so none was compared.", "The moments on neptunium are the spins alone, without the orbital moment, which opposes the spin and is usually as large or larger. The real moments on neptunium, and their order, may be quite different, or they may vanish.", "Neptunium has no stable isotope, so this crystal is radioactive.", "The formation energy isn't corrected for spin–orbit coupling.", "In our tests on NpO₂ and PuO₂, the gap in r²SCAN+U was 0.9 to 1.4 eV too narrow (against the measured gaps in McCleskey et al., J. Appl. Phys. 113, 013515, 2013).", "With spin–orbit coupling a gap in r²SCAN+U is usually too narrow, so it needn't be nearer the real one than the gap without.", "r²SCAN+U can choose the wrong magnetic order, or give one to a crystal that really has none."], "caution": "Some of these results are doubtful; see the notes after them.", "structure": {"cell": {"a": 10.47, "c": 8.865}, "sites": [["Rb", "18f", 0.0473, 0.2549, 0.6666], ["Np", "3a", 0, 0, 0], ["O", "18f", 0.0346, 0.1787, 0.1367]], "relaxed_in": "r²SCAN+U (U = 1 eV on Np)", "before_relaxation": {"source": "a guess, made by putting other elements into another crystal's structure, and relaxing or resizing it with learned potentials", "space_group": "R-3", "cell": {"a": 10.314, "c": 9.228}, "sites": [["Rb", "18f", 0.0454, 0.251, 0.6714], ["Np", "3a", 0, 0, 0], ["O", "18f", 0.0362, 0.1806, 0.1323]]}}, "values": {"formation_energy_eV_per_atom": -2.05, "energy_above_hull_meV_per_atom": 0, "band_gap_eV": 2.46, "gap_is_direct": true, "least_direct_gap_eV": 2.46, "density_g_per_cm3": 5.01, "volume_Å3_per_atom": 21.58, "magnetic_order": "ferromagnetic", "kind_of_order_is_decided_in_this_method": false, "net_moment_μB_per_formula_unit": 1.0, "band_gap_with_spin_orbit_eV": 2.31, "dimensions_of_bonding": 3, "is_polar": false, "nearest_neighbours_Å": {"Np–O": 2.1, "Rb–O": 2.73}, "neighbours": {"Rb": "5 O (4 at 2.73 to 2.82 and 1 at 3.24 Å)", "Np": "6 O at 2.10 Å [NpO₆ octahedron]", "O": "1 Np at 2.10 Å and 5 Rb (4 at 2.73 to 2.82 and 1 at 3.24 Å)"}, "shortest_distances_of_other_pairs_Å": {"Rb–Rb": 3.57, "Rb–Np": 3.83}, "lowest_mixture_of_other_formulas": [{"formula": "Rb5NpO6", "space_group": "C2/m", "share_of_atoms": 0.462, "formation_energy_eV_per_atom": -2.136, "structure_is_by_analogy": true}, {"formula": "Rb5NpO5", "space_group": "C2/m", "share_of_atoms": 0.423, "formation_energy_eV_per_atom": -2.069, "structure_is_from": "Alexandria"}, {"formula": "Rb2O", "space_group": "Fm-3m", "share_of_atoms": 0.115, "formation_energy_eV_per_atom": -1.109, "structure_is_from": "the Materials Project"}], "energy_above_that_mixture_meV_per_atom": -60}, "notes_on_the_results": {"notes": ["The lowest orders that were compared lie within 1 meV per magnetic atom of each other, so in this method the crystal would order only below about 10 K, if at all, unless other pairs of spins couple more strongly.", "The relaxed crystal is itself among the listed phases, one built by analogy with a form of Li₆UO₆.", "The magnetic order is undecided, since the lowest states are too close to rank with confidence.", "Occupations of the f shells' natural orbitals, out of 1 for each spin, with U = 1 eV on Np: Np, majority 1.00, 0.36 × 3, 0.14 × 3 and minority 0.25 × 3, 0.13 × 3, 0.00. These 5f orbitals are found without spin–orbit coupling, which would mix them, so the real states are combinations of them.", "The electrons with a U may settle in several states, and this is the lowest that a search found in this cell.", "The band gap is direct, at Γ. Both edges of the gap belong to the majority spin."]}, "run_times": {"relaxation_and_ground_state": ["The learned potential PET-OMat, first guess at the structure, which DFT may not use (13 atoms): 7 s on 4 vCPUs (Intel Xeon).", "r²SCAN+U single point, 7 runs (13 atoms): from 13 s (54 k-points, light settings) to 39 s (54 k-points, spin-polarised) on 4 vCPUs (Intel Xeon), summing to 2.8 min.", "r²SCAN+U single point, 7 runs (spin-polarised): from 10 s (26 atoms, 32 k-points, light settings) to 68 s (26 atoms, 80 k-points) on 16 vCPUs, summing to 2.6 min.", "r²SCAN+U search for the lowest filling of the orbitals, 2 runs (13 atoms, 3×3×3 k-mesh, spin-polarised, light settings): 16 s to 3.2 min each on 4 vCPUs (Intel Xeon).", "r²SCAN+U relaxation (13 atoms, 54 k-points, spin-polarised, 7 steps): 46 s on 16 vCPUs (Intel Xeon).", "r²SCAN+U single point with band energies, 2 runs (13 atoms, 160 k-points, spin-polarised): 18 s (bands at 3 k-points) and 23 s (bands at 46 k-points) on 16 vCPUs (Intel Xeon).", "r²SCAN+U single point with band energies (13 atoms, 3×3×3 k-mesh, bands at 10 k-points, spin-polarised): 27 s on 4 vCPUs (Intel Xeon).", "r²SCAN+U+SOC single point with band energies, 2 runs (13 atoms, 3×3×3 k-mesh): 20 s (bands at 10 k-points) and 1.7 min (with a search for the band edges over many further k-points) on 16 vCPUs (AMD EPYC).", "Together these used 2.1 vCPU-hours."]}}